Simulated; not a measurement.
{"formula": "AlSbO4", "space_group": "Cmmm", "property": "large polarons", "method": {"name": "r²SCAN, by Fröhlich's model and Feynman's solution of it, from the band masses, the Born charges and the vibrations at Γ", "program": "dft", "known_error": "In our tests on six simple semiconductors and halides, the electrons' coupling lay within 20% of the value that follows from measurements in five (listed by Devreese, arXiv:cond-mat/0004497) and was half of it in CuCl (whose measured phonon we took from memory), and holes, edges of d or f bands and compounds of Pb, Bi or Po weren't tested."}, "notes": ["Spin–orbit coupling is left out. Where an edge is made of the levels of Sb, other than s levels, it can change that carrier's mass severalfold, and the other values change with the mass.", "Masses are in electron masses, at the polar phonons' energy from each band edge, and α is the Fröhlich coupling. The model leaves out short-range forces, which can trap a carrier whatever its α.", "The remaining notes are on the crystal's structure and ground state.", "The gap in r²SCAN is typically 20 to 30% too narrow, by our tests."], "caution": "Some of these results are doubtful; see the notes after them.", "structure": {"cell": {"a": 6.287, "b": 6.453, "c": 3.016}, "sites": [["Al", "2a", 0, 0, 0], ["Sb", "2c", 0.5, 0, 0.5], ["O", "4h", 0.1895, 0, 0.5], ["O", "4i", 0, 0.2984, 0]], "relaxed_in": "r²SCAN", "starting_structure": "a calculated one from the Materials Project"}, "values": {"electron_frohlich_coupling": 1.25, "electron_polaron_binding_meV": 112, "electron_polaron_mass_m_e": 0.4, "hole_frohlich_coupling": 2.57, "hole_polaron_binding_meV": 235, "hole_polaron_mass_m_e": 2.3, "mean_longitudinal_polar_phonon_meV": 88}, "ground_state": {"method": "r²SCAN", "program": "dft", "energy_above_hull_meV_per_atom": 8, "magnetic_order": "none"}, "notes_on_the_results": {"notes": ["ε∞ is 3.68 and ε₀ is 10.4, and 1/ε∞ − 1/ε₀, as a mean over directions, is 0.175. The longitudinal polar modes that screen most lie between 58 and 103 meV.", "Electrons, at Γ: the conductivity mass is 0.32, and α uses ⟨√m⟩² = 0.32. Summed over the polar modes, α is 1.25, and with a mean phonon of 88 meV the length √(ħ/2mω) is 11.6 Å. The polaron is bound by 112 meV, and its mass is 0.40.", "Holes, at Γ: the conductivity mass is 1.3, and α uses ⟨√m⟩² = 1.4. Summed over the polar modes, α is 2.57, and with a mean phonon of 88 meV the length √(ħ/2mω) is 5.6 Å. That is only a few atomic spacings, so the model's values are rough, and the carrier may well trap itself and hop. The polaron is bound by 235 meV, and its mass is 2.3.", "The remaining notes are on the crystal's structure and ground state.", "The crystal lies 8 meV per atom above another structure of this formula, one from OQMD in space group I4_1md."]}, "run_times": {"this_property": ["r²SCAN DFPT Γ-point phonons, permittivity and Born charges with their ground state (6 atoms, 216 k-points, further k-points of its own for the field's response): 17 s on 4 vCPUs (Intel Xeon 6975P-C).", "r²SCAN single point with band energies (6 atoms, 144 k-points, bands at 56 k-points): 9 s on 4 vCPUs (Intel Xeon).", "Together these used 1.7 vCPU-minutes."]}}